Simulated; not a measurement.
{"formula": "Ca2In8Ga", "space_group": "P4/mmm", "property": "plasma frequency and Fermi velocity", "method": {"name": "r²SCAN", "program": "The DFT code and BoltzTraP2 26.3.1", "known_error": "In our tests on 28 metals, its plasma frequencies missed the measured ones by 13% in the median and were mostly too high, most of all in the magnets Fe and FeSn, at 1.7 and 2.6 times the measured."}, "notes": ["BoltzTraP2 interpolated the bands from 3200 irreducible k-points. The sums over the Fermi surface are at 300 K, without spin–orbit coupling. The plasma frequency is Drude's, unscreened. All electrons are taken to have one mean free path λ, which isn't calculated. Correlations that make electrons heavier are left out."], "values": {"plasma_frequency_eV": 5.49, "rms_fermi_velocity_1e5_m_per_s": 8.52, "resistivity_times_mean_free_path_1e-16_ohm_m2": 15.0, "lowest_plasma_frequency_eV": 4.93, "highest_plasma_frequency_eV": 5.75, "resistivity_times_mean_free_path_along_best_axis_1e-16_ohm_m2": 14.4, "resistivity_times_mean_free_path_along_worst_axis_1e-16_ohm_m2": 16.5}, "structure": {"cell": {"a": 4.819, "c": 12.233}, "sites": [["Ca", "2g", 0, 0, 0.3135], ["In", "2e", 0, 0.5, 0.5], ["In", "2h", 0.5, 0.5, 0.3087], ["In", "4i", 0, 0.5, 0.1305], ["Ga", "1a", 0, 0, 0]], "relaxed_in": "r²SCAN", "starting_structure": "a calculated one from the Alexandria database"}, "ground_state": {"method": "r²SCAN", "program": "dft", "energy_above_hull_meV_per_atom": 61, "magnetic_order": "none"}, "notes_on_the_results": {"notes": ["The plasma frequency is 5.75 eV in the ab plane and 4.93 along c, with a root mean square of 5.49. On their own k-mesh, these sums have 0.41 states per eV and atom at the Fermi level.", "The resistivity times λ is 14.4 × 10⁻¹⁶ Ω m² in the ab plane and 16.5 along c, with a harmonic mean of 15.0."]}, "run_times": {"this_property": ["r²SCAN single point with band energies (11 atoms, 192 k-points, bands at 40 k-points): 23 s on 4 vCPUs (AMD EPYC).", "r²SCAN single point with band energies, 11 runs (11 atoms, 192 k-points): from 11 s (bands at 84 k-points) to 50 s (bands at 1,600 k-points) on 16 vCPUs (AMD EPYC), summing to 4.6 min.", "BoltzTraP2, band interpolation and Boltzmann transport, 5 runs (11 atoms, 6 bands): from 7 s (40 irreducible k-points) to 17 s (1,245 irreducible k-points) on 4 vCPUs (AMD EPYC), summing to 53 s.", "BoltzTraP2, band interpolation and Boltzmann transport (11 atoms, 6 bands, 3,200 irreducible k-points): 58 s on 32 vCPUs (Intel Xeon).", "Together these used 1.8 vCPU-hours."]}}